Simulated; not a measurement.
{"formula": "Fe2VSn", "space_group": "Fm-3m", "property": "Mössbauer parameters", "of": {"nucleus": "119Sn"}, "method": {"name": "r²SCAN", "program": "dft", "known_error": "In our tests its isomer shifts missed 27 measured ones by 0.12 mm/s on average, and its splittings were typically a quarter off, and too large for tin(II)."}, "notes": ["The parameters are for atoms at rest. Velocities are for the γ ray of 23.87 keV. The splitting has the sign of eQVzz, for the excited level's tabulated quadrupole moment Q of −132 mb (Stone, IAEA, INDC(NDS)-0833, 2021).", "The hyperfine field rests on the calculated magnetic order, leaves out its orbital and dipolar parts, and isn't given as a value. At Sb in Pd₂MnSb it was 15% too large (Phys. Rev. C 13, OSTI 7362589).", "The isomer shift is against CaSnO₃ or SnO₂, from the density at the nucleus by a straight line that is fitted to the measured shifts of 27 sites. How well it ranks similar crystals hasn't been tested.", "Spin–orbit coupling is left out, which can move the gradients at and beside Sn. In our tests it moved some heavy elements' by next to nothing, and Bi's in Bi₂Se₃ by over half.", "The gradients are those of the magnetic state, whose order, uneven filling of the orbitals or slight distortion can give a site a gradient or an asymmetry that the structure's symmetry forbids.", "The remaining notes are on the crystal's structure and ground state.", "r²SCAN puts the magnetic metals Cr, Fe and Co too low in energy beside many of their compounds, so one that has been made can seem unstable, most of all where that element is among its competing phases. r²SCAN puts grey tin, the reference for Sn, about 0.1 eV per atom too far below white tin, the metal (against the real difference in Mehl et al., arXiv:2010.07168). So a metal's formation energy can be about 0.1 eV too high for each Sn atom, as our fit to measured intermetallics also finds, with a wide scatter. That changes its energy above the hull only where elemental Sn is a competing phase.", "r²SCAN can give a metal moments that are too large, or that the real one lacks, and can choose the wrong order."], "caution": "The crystal's structure or ground state is in some doubt; see the notes after the results.", "structure": {"cell": {"a": 6.038}, "sites": [["Fe", "8c", 0.25, 0.25, 0.25], ["V", "4a", 0, 0, 0], ["Sn", "4b", 0.5, 0.5, 0.5]], "relaxed_in": "r²SCAN", "starting_structure": "a measured one from the Crystallography Open Database"}, "values": {"sites": {"Sn": {"isomer_shift_mm_per_s": 1.2, "quadrupole_splitting_mm_per_s": 0.02, "Vzz_1e21_V_per_m2": -0.21, "asymmetry": 0, "Vzz_axis": "along ⟨100⟩", "contact_hyperfine_field_T": null}}}, "ground_state": {"method": "r²SCAN", "program": "dft", "energy_above_hull_meV_per_atom": 142, "magnetic_order": "antiferromagnetic"}, "notes_on_the_results": {"notes": ["At Sn the calculation gives a contact hyperfine field of zero.", "By Löwdin's projections, Sn's valence shell holds 1.35 s and 3.40 p electrons, of which the p orbital along the axis of Vzz holds 1.13 electrons, and the two across it 1.14 each on average. These counts move charge from anions to cations, so they compare only between sites with like neighbours, and to about 0.03 electron. In our tests an imbalance of under 0.2 electron followed the gradient poorly. In a few test crystals an s electron was worth about +3.6 mm/s of shift, and a p electron −0.4.", "The structure's symmetry would allow no gradient at Sn, but the magnetic order, or a distortion too slight to be shown, breaks that symmetry.", "The remaining notes are on the crystal's structure and ground state.", "In its magnetic order, a distortion strains the crystal by up to 1.8%, which is averaged out in the structure that is given."]}, "run_times": {"this_property": ["r²SCAN single point with electric field gradients, 2 runs (8 atoms, spin-polarised): 34 s (1,694 k-points) and 68 s (3,528 k-points) on 16 vCPUs (AMD EPYC).", "r²SCAN single point (8 atoms, 768 k-points, spin-polarised): 56 s on 4 vCPUs (AMD EPYC).", "Together these used 31 vCPU-minutes."]}}